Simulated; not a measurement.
{"material": "amorphous Al₀.₉La₀.₁O₁.₅ on monolayer MoTe₂", "family": "amorphous insulators on monolayer channels", "design": {"channel": "MoTe2", "host": "Al", "guest": "La", "share": 0.1, "nitrogen": 0}, "what": "one cell of amorphous Al₀.₉La₀.₁O₁.₅", "formula": "Al43La5O72", "method": "Quenched from the melt with the learned potential PET-MAD, which also gave the vibrations, and relaxed with its cell in r²SCAN (our DFT code). The gap with vibrations is from one snapshot, so its difference from the gap at rest is noisy. A gap is at Γ. It passes over one filled level for every 20 anions, and up to as many empty ones that are spread over fewer than ten atoms. Our DFT code is version 0.2.0, and VASP is version 6.6.1, in our patched build r10. PET-MAD gives forces in two ways, as the gradient of its energy and by a quicker direct prediction, which needn't agree with it. This cell was quenched with the gradient, and the glasses in the method's own check against measurements with the direct forces. The optical permittivity is from r²SCAN in VASP.", "check_against_measurements": {"summary": "This method failed its check, against 20 barriers for holes by photoemission on MoS₂ and WS₂ of one or more layers. A change of insulator was 1.31 eV off (root mean square), where 0.5 was allowed and predicting no change gives 1.28. The values were 1.0 eV off, and the worst, one each of TiO₂ and ZnO, 2.5 eV. Three changes of channel on silica were 0.95 eV off, against 0.57. Six conduction edges by internal photoemission were from 0.4 eV too low to 1.4 eV too high. These figures are from before hydrogen was tethered to the anions in the melt. The channel's gap, which the barrier for electrons subtracts, is unchecked, as are the density, the permittivity and the bonds.", "properties": {}}, "caveats": ["By our own rule, a cell is partly crystallised if its cations' strongest Bragg peak is over half a perfect crystal's. Glassy ones have 0.15 to 0.4 of it, and some lie between.", "The hybrid's gaps of these glasses can miss those of real films by about 2 eV either way. Silica's is 9.9 eV against a measured 8.9 (Afanas'ev and Stesmans, 2000)."], "quench_ps": 13.8, "partly_crystallised": false, "density_g_cm3": 3.392, "optical_permittivity_zz": 2.858, "gap_ev": {"r2scan": 4.48, "hse06": 5.58, "dielectric_dependent_pbe0": 7.312, "dielectric_dependent_pbe0_with_vibrations": 7.212}, "cations": {"Al": {"anions_around": 4.372, "median_bond_angstrom": 1.798}, "La": {"anions_around": 7.2, "median_bond_angstrom": 2.495}}, "largest_force_left_ev_angstrom": 0.041, "structure_from_learned_potential": {"lattice_angstrom": [[11.387, 0.0, 0.0], [0.0, 11.387, 0.0], [0.0, 0.0, 11.387]], "sites_fractional": [["O", 0.6225, 0.6976, 0.1067], ["Al", 0.2022, 0.3725, 0.0231], ["Al", 0.092, 0.4684, 0.2441], ["Al", 0.9607, 0.7879, 0.634], ["Al", 0.8101, 0.2031, 0.6321], ["O", 0.4248, 0.9306, 0.312], ["O", 0.734, 0.5956, 0.3181], ["O", 0.7457, 0.0607, 0.6266], ["O", 0.0682, 0.1979, 0.5975], ["Al", 0.3064, 0.7172, 0.8208], ["O", 0.3671, 0.471, 0.6236], ["Al", 0.3478, 0.5439, 0.2494], ["O", 0.0947, 0.3237, 0.897], ["O", 0.6052, 0.1916, 0.1943], ["Al", 0.5905, 0.1831, 0.0353], ["Al", 0.3961, 0.3795, 0.4704], ["O", 0.8964, 0.7686, 0.2426], ["Al", 0.5595, 0.5909, 0.8573], ["O", 0.4431, 0.0618, 0.5232], ["Al", 0.2214, 0.9033, 0.6944], ["O", 0.6458, 0.0823, 0.3934], ["O", 0.5208, 0.3299, 0.0647], ["O", 0.3025, 0.457, 0.1216], ["O", 0.9117, 0.7422, 0.4946], ["O", 0.2383, 0.2303, 0.0725], ["O", 0.8366, 0.8465, 0.6918], ["Al", 0.1669, 0.6839, 0.396], ["O", 0.4974, 0.6491, 0.5857], ["Al", 0.2949, 0.427, 0.7576], ["O", 0.7073, 0.619, 0.8738], ["O", 0.2288, 0.2885, 0.7167], ["O", 0.5606, 0.7391, 0.3373], ["Al", 0.7704, 0.9656, 0.7506], ["O", 0.3874, 0.6923, 0.1976], ["O", 0.9662, 0.9925, 0.4224], ["O", 0.5941, 0.8722, 0.5839], ["O", 0.8466, 0.174, 0.2597], ["O", 0.4754, 0.1022, 0.9652], ["Al", 0.6055, 0.6224, 0.2408], ["Al", 0.2765, 0.2625, 0.32], ["O", 0.6705, 0.9176, 0.8578], ["O", 0.2725, 0.056, 0.6933], ["Al", 0.8302, 0.2169, 0.8875], ["Al", 0.6891, 0.3652, 0.5012], ["Al", 0.5357, 0.4982, 0.6224], ["La", 0.6187, 0.9395, 0.2235], ["Al", 0.2054, 0.0975, 0.147], ["Al", 0.7489, 0.6713, 0.0149], ["Al", 0.3431, 0.6216, 0.534], ["O", 0.2881, 0.2637, 0.4813], ["O", 0.3134, 0.7406, 0.4285], ["O", 0.8552, 0.3901, 0.9027], ["O", 0.8873, 0.9789, 0.0999], ["Al", 0.0619, 0.2947, 0.7303], ["O", 0.4699, 0.2024, 0.7428], ["O", 0.0376, 0.4402, 0.6846], ["Al", 0.4857, 0.8078, 0.6787], ["Al", 0.9278, 0.1185, 0.1419], ["O", 0.6976, 0.5082, 0.5774], ["O", 0.5347, 0.3696, 0.5326], ["O", 0.9089, 0.2378, 0.7473], ["O", 0.0908, 0.8809, 0.6137], ["Al", 0.4501, 0.7224, 0.0541], ["Al", 0.9731, 0.3608, 0.9935], ["O", 0.8392, 0.0553, 0.8629], ["Al", 0.2007, 0.8503, 0.9929], ["Al", 0.1098, 0.575, 0.6724], ["O", 0.3257, 0.7882, 0.6624], ["O", 0.6708, 0.2352, 0.9014], ["O", 0.2138, 0.039, 0.4739], ["O", 0.2953, 0.1171, 0.2758], ["La", 0.702, 0.7051, 0.4957], ["O", 0.3702, 0.522, 0.4097], ["Al", 0.9387, 0.829, 0.1043], ["O", 0.2331, 0.577, 0.7754], ["Al", 0.4251, 0.4411, 0.0285], ["Al", 0.4382, 0.068, 0.6728], ["O", 0.1917, 0.5825, 0.2807], ["La", 0.3014, 0.154, 0.8925], ["La", 0.9989, 0.2029, 0.3957], ["O", 0.9923, 0.6614, 0.7137], ["O", 0.473, 0.7076, 0.8034], ["Al", 0.8667, 0.6065, 0.2407], ["O", 0.2345, 0.9971, 0.0341], ["Al", 0.9106, 0.8482, 0.3789], ["Al", 0.2197, 0.1728, 0.5904], ["O", 0.5113, 0.501, 0.2188], ["Al", 0.5446, 0.3429, 0.2304], ["O", 0.8452, 0.5838, 0.0915], ["Al", 0.5899, 0.2919, 0.7783], ["O", 0.2001, 0.8474, 0.8341], ["O", 0.662, 0.3429, 0.3446], ["O", 0.0931, 0.8151, 0.3736], ["O", 0.3101, 0.7358, 0.9776], ["Al", 0.7068, 0.1973, 0.314], ["O", 0.8187, 0.2671, 0.4916], ["O", 0.754, 0.8879, 0.4012], ["Al", 0.5361, 0.9618, 0.923], ["O", 0.9119, 0.2191, 0.0255], ["O", 0.6677, 0.0366, 0.0475], ["O", 0.6992, 0.3017, 0.6718], ["O", 0.4154, 0.3225, 0.3163], ["Al", 0.3558, 0.0364, 0.3999], ["O", 0.1446, 0.3349, 0.3037], ["O", 0.1779, 0.6126, 0.5389], ["Al", 0.1012, 0.9362, 0.4667], ["O", 0.9649, 0.5137, 0.3074], ["O", 0.4779, 0.5759, 0.9844], ["Al", 0.4139, 0.78, 0.3232], ["O", 0.4956, 0.8693, 0.0389], ["O", 0.3273, 0.3888, 0.9094], ["O", 0.0784, 0.8053, 0.0636], ["Al", 0.6767, 0.9823, 0.5044], ["O", 0.4644, 0.9485, 0.7708], ["La", 0.8404, 0.5064, 0.7469], ["Al", 0.7816, 0.9588, 0.976], ["O", 0.5517, 0.4544, 0.7762], ["O", 0.0705, 0.4281, 0.0922], ["O", 0.8213, 0.8068, 0.0008], ["O", 0.0657, 0.1105, 0.2051]]}, "structure_after_r2scan": {"lattice_angstrom": [[11.735, -0.108, -0.05], [-0.108, 11.05, -0.198], [-0.05, -0.198, 11.357]], "sites_fractional": [["O", 0.6472, 0.7094, 0.1257], ["Al", 0.2008, 0.3756, 0.0185], ["Al", 0.096, 0.4713, 0.2452], ["Al", 0.9622, 0.7907, 0.6282], ["Al", 0.8094, 0.2029, 0.6319], ["O", 0.4299, 0.9349, 0.3067], ["O", 0.7407, 0.5968, 0.3226], ["O", 0.7485, 0.0557, 0.6235], ["O", 0.071, 0.192, 0.5943], ["Al", 0.3046, 0.7141, 0.8173], ["O", 0.3705, 0.4761, 0.6288], ["Al", 0.3514, 0.5427, 0.2552], ["O", 0.0918, 0.3318, 0.8929], ["O", 0.6154, 0.1957, 0.1908], ["Al", 0.5934, 0.1829, 0.0334], ["Al", 0.3991, 0.3805, 0.4744], ["O", 0.8991, 0.772, 0.2385], ["Al", 0.5559, 0.5938, 0.8688], ["O", 0.4412, 0.062, 0.5197], ["Al", 0.2229, 0.8973, 0.6858], ["O", 0.6469, 0.0863, 0.3903], ["O", 0.516, 0.326, 0.0655], ["O", 0.3061, 0.4547, 0.1245], ["O", 0.9129, 0.7467, 0.4866], ["O", 0.2302, 0.2294, 0.0658], ["O", 0.833, 0.8324, 0.6866], ["Al", 0.1773, 0.6887, 0.3986], ["O", 0.5031, 0.654, 0.59], ["Al", 0.2961, 0.4259, 0.7578], ["O", 0.7008, 0.6126, 0.8841], ["O", 0.2263, 0.2871, 0.7161], ["O", 0.5608, 0.7381, 0.3461], ["Al", 0.7633, 0.9554, 0.7436], ["O", 0.3866, 0.6943, 0.2019], ["O", 0.9686, 0.9973, 0.4192], ["O", 0.5944, 0.8769, 0.5871], ["O", 0.8473, 0.1834, 0.26], ["O", 0.4791, 0.0969, 0.9657], ["Al", 0.6136, 0.6238, 0.247], ["Al", 0.2757, 0.2648, 0.3213], ["O", 0.667, 0.9028, 0.8492], ["O", 0.2771, 0.052, 0.6892], ["Al", 0.8304, 0.2187, 0.8852], ["Al", 0.6838, 0.3639, 0.5112], ["Al", 0.5342, 0.5014, 0.6317], ["La", 0.6177, 0.9317, 0.2174], ["Al", 0.1952, 0.0987, 0.1445], ["Al", 0.7526, 0.6647, 0.0237], ["Al", 0.3449, 0.6292, 0.542], ["O", 0.2886, 0.2664, 0.4823], ["O", 0.3201, 0.7479, 0.434], ["O", 0.8612, 0.395, 0.8975], ["O", 0.8788, 0.9819, 0.0972], ["Al", 0.0602, 0.2932, 0.7289], ["O", 0.4717, 0.2021, 0.7464], ["O", 0.0317, 0.4373, 0.6749], ["Al", 0.4885, 0.8032, 0.6804], ["Al", 0.925, 0.126, 0.1405], ["O", 0.6951, 0.5124, 0.592], ["O", 0.5333, 0.3695, 0.5382], ["O", 0.9099, 0.2315, 0.7449], ["O", 0.0904, 0.885, 0.6107], ["Al", 0.4227, 0.7228, 0.0546], ["Al", 0.9753, 0.37, 0.9916], ["O", 0.8309, 0.0505, 0.8593], ["Al", 0.1892, 0.8458, 0.9849], ["Al", 0.1101, 0.572, 0.6665], ["O", 0.3277, 0.777, 0.66], ["O", 0.674, 0.2372, 0.904], ["O", 0.2167, 0.0389, 0.4718], ["O", 0.2863, 0.1144, 0.2721], ["La", 0.7057, 0.7069, 0.5026], ["O", 0.3727, 0.5243, 0.4144], ["Al", 0.9358, 0.8314, 0.0996], ["O", 0.2275, 0.5727, 0.7738], ["Al", 0.4236, 0.4382, 0.0317], ["Al", 0.4375, 0.0658, 0.6698], ["O", 0.1993, 0.5831, 0.2828], ["La", 0.3093, 0.1441, 0.8957], ["La", 0.9969, 0.2176, 0.3983], ["O", 0.0002, 0.6667, 0.7085], ["O", 0.466, 0.7034, 0.8082], ["Al", 0.8698, 0.6037, 0.2439], ["O", 0.2302, 0.9927, 0.0335], ["Al", 0.9016, 0.8551, 0.3764], ["Al", 0.2198, 0.1716, 0.5888], ["O", 0.5141, 0.503, 0.2247], ["Al", 0.5441, 0.3418, 0.2349], ["O", 0.8474, 0.5724, 0.0935], ["Al", 0.5917, 0.2922, 0.7823], ["O", 0.2043, 0.8462, 0.827], ["O", 0.6581, 0.348, 0.3528], ["O", 0.1035, 0.8156, 0.3693], ["O", 0.2936, 0.7275, 0.976], ["Al", 0.7112, 0.2035, 0.3151], ["O", 0.8151, 0.2712, 0.4941], ["O", 0.7523, 0.8895, 0.4003], ["Al", 0.5409, 0.9543, 0.9217], ["O", 0.9122, 0.2249, 0.0231], ["O", 0.6629, 0.0266, 0.039], ["O", 0.6971, 0.2971, 0.6743], ["O", 0.4162, 0.3181, 0.3175], ["Al", 0.3531, 0.0376, 0.3954], ["O", 0.1478, 0.3371, 0.3053], ["O", 0.1823, 0.6136, 0.5381], ["Al", 0.0996, 0.9405, 0.4625], ["O", 0.9697, 0.5121, 0.3064], ["O", 0.4776, 0.5802, 0.9967], ["Al", 0.4202, 0.7823, 0.3306], ["O", 0.4937, 0.8578, 0.0321], ["O", 0.3261, 0.3903, 0.91], ["O", 0.0668, 0.8041, 0.0487], ["Al", 0.671, 0.9856, 0.5004], ["O", 0.4641, 0.9461, 0.7692], ["La", 0.846, 0.5211, 0.7518], ["Al", 0.7786, 0.9514, 0.9701], ["O", 0.5466, 0.4532, 0.7834], ["O", 0.0765, 0.4347, 0.0918], ["O", 0.826, 0.7991, 0.9914], ["O", 0.0596, 0.1146, 0.2016]]}, "run_times": ["r²SCAN and HSE06 on the channel in our DFT code, 2 runs (3 to 12 atoms): 17 to 235 s each on 16 vCPUs (AMD EPYC, Intel Xeon).", "melt and quench of the film with PET-MAD, 16 runs (177 atoms): 2,687 to 3,466 s each on 4 vCPUs (AMD EPYC).", "relaxation of the sheet on the film with PET-MAD and D3, 16 runs (213 atoms): 375 to 1,069 s each on 4 vCPUs (AMD EPYC, Intel Xeon).", "r²SCAN+rVV10 relaxation of the stack in our DFT code, 16 runs (213 atoms): 80 to 313 s each on 16 vCPUs (AMD EPYC, Intel Xeon).", "melt, quench and vibrations of the glass with PET-MAD, on its energy's gradient, 6 runs (120 atoms): 4,517 to 4,738 s each on 4 vCPUs (AMD EPYC).", "r²SCAN relaxation of the glass in our DFT code, 6 runs (120 atoms): 116 to 325 s each on 16 vCPUs (AMD EPYC, Intel Xeon).", "levels of the glass in our DFT code, once with HSE06 and twice with dielectric-dependent PBE0, 6 runs (120 atoms): 191 to 395 s each on 16 vCPUs (AMD EPYC, Intel Xeon)."]}